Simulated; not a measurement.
{"formula": "Sc4Ni3Si", "space_group": "Pmm2", "property": "plasma frequency and Fermi velocity", "method": {"name": "r²SCAN", "program": "The DFT code and BoltzTraP2 26.3.1", "known_error": "In our tests on 28 metals, its plasma frequencies missed the measured ones by 13% in the median and were mostly too high, most of all in the magnets Fe and FeSn, at 1.7 and 2.6 times the measured."}, "notes": ["BoltzTraP2 interpolated the bands from 270 irreducible k-points. The sums over the Fermi surface are at 300 K, without spin–orbit coupling. The plasma frequency is Drude's, unscreened. All electrons are taken to have one mean free path λ, which isn't calculated. Correlations that make electrons heavier are left out."], "values": {"plasma_frequency_eV": 3.28, "rms_fermi_velocity_1e5_m_per_s": 2.75, "resistivity_times_mean_free_path_1e-16_ohm_m2": 14.0, "lowest_plasma_frequency_eV": 1.59, "highest_plasma_frequency_eV": 4.22, "resistivity_times_mean_free_path_along_best_axis_1e-16_ohm_m2": 8.61, "resistivity_times_mean_free_path_along_worst_axis_1e-16_ohm_m2": 47.5}, "structure": {"cell": {"a": 3.429, "b": 4.028, "c": 9.783}, "sites": [["Sc", "1a", 0, 0, 0], ["Sc", "1b", 0, 0.5, 0.3003], ["Sc", "1c", 0.5, 0, 0.5098], ["Sc", "1d", 0.5, 0.5, 0.7812], ["Ni", "1a", 0, 0, 0.7217], ["Ni", "1b", 0, 0.5, 0.5733], ["Ni", "1c", 0.5, 0, 0.2151], ["Si", "1d", 0.5, 0.5, 0.0785]], "relaxed_in": "r²SCAN", "starting_structure": "a calculated one from the Alexandria database"}, "ground_state": {"method": "r²SCAN", "program": "dft", "energy_above_hull_meV_per_atom": 53, "magnetic_order": "none"}, "notes_on_the_results": {"notes": ["The plasma frequency is 4.22 eV along a, 3.46 along b and 1.59 along c, with a root mean square of 3.28. On their own k-mesh, these sums have 0.92 states per eV and atom at the Fermi level.", "The resistivity times λ is 8.61 × 10⁻¹⁶ Ω m² along a, 12.9 along b and 47.5 along c, with a harmonic mean of 14.0."]}, "run_times": {"this_property": ["r²SCAN single point with band energies (8 atoms, 324 k-points, bands at 110 k-points): 36 s on 4 vCPUs (AMD EPYC).", "r²SCAN single point with band energies, 2 runs (8 atoms, 324 k-points): 18 s (bands at 270 k-points) and 22 s (bands at 320 k-points) on 16 vCPUs (AMD EPYC).", "BoltzTraP2, band interpolation and Boltzmann transport, 2 runs (8 atoms, 7 bands): 3 s (110 irreducible k-points) and 3 s (270 irreducible k-points) on 4 vCPUs (Intel Xeon).", "Together these used 13 vCPU-minutes."]}}